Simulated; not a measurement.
{"material": "amorphous Hf₅₂Al₄₀La₈ oxide", "family": "amorphous high-κ oxides", "design": {"base": "Hf", "second": "Al", "second_percent": 40, "third": "La", "third_percent": 8, "fourth": null, "fourth_percent": 0, "nitrogen": 0}, "nominal_atomic_percent": {"Al": 14.49, "Hf": 18.84, "La": 2.9, "O": 63.77}, "method": "One cell of this glass, which learned potentials quenched from the melt and DFT then relaxed. One cell's values scatter about the glass's. Springs kept the hot anions from pairing. So fast a quench leaves more disorder than a real glass has, and the composition may really crystallise or unmix. VASP then calculated the cells in r²SCAN+rVV10 at one k-point, without spin. A cell counts as relaxed if no force is over 0.15 eV/Å. A learned potential proposes how the ions follow a strain or a field, and directions in which it slides are pinned. That can leave one cell's modulus a fifth too high. The moduli are Voigt's averages, an upper bound. Neighbours are counted within 1.32 times the cation's usual distance to its three nearest anions, and their means are over the cations. The mean bond length averages each kind of bond's median. The formation energy is from the elements' crystals and molecules, whose runs had their own cutoff and k-meshes, with no correction. The electrons' responses are plain r²SCAN's. The spectrum is of independent electrons on a finer mesh, with the empty bands raised by HSE06's shift. Tauc's line is fitted where α is 30,000 to 200,000 per cm, and no gap is given where it ends well below the cells' lowest transitions. The index is at 633 nm, from ε∞ in a finite field, with that spectrum's dispersion.", "check_against_measurements": {"summary": "Against measurements on dense films and bulk glasses of oxides and oxynitrides, this method's mean error, and its root-mean-square error in a change, were: density 1% low and 5% (45 cases); Young's modulus 18% low and 21% (29 cases); index 1% high and 3% (34 cases); dielectric constant κ 3% low and 37% (76 cases); Tauc gap 13% low and 23% (31 cases, and 1 with no value). Over amorphous materials of all sorts, they were 1% high and 2% for 50 bond lengths, and 1% high and 13% for 53 coordination numbers. No formation energy or thermal conductivity was compared.", "properties": {"density": {"bar": "met", "least_change_taken_as_resolved": "12%"}, "Young's modulus": {"bar": "missed, with an error in a change of 21% (23% among films), against a bar of 11% and 64% for predicting no change", "least_change_taken_as_resolved": "26%"}, "refractive index": {"bar": "missed, with an error in a change of 4.1% among films, against a bar of 3.5% and 19% for predicting no change", "least_change_taken_as_resolved": "7%"}, "dielectric constant κ": {"bar": "missed, with an error in a change of 37% (45% among films), against a bar of 15% and 90% for predicting no change", "least_change_taken_as_resolved": "57%"}, "Tauc gap": {"bar": "missed, with an error in a change of 23%, against a bar of 9% and 39% for predicting no change", "least_change_taken_as_resolved": "26%"}, "mean bond length": {"bar": "missed, with an error in a change of 2.7% among films, against a bar of 2% and 22% for predicting no change", "least_change_taken_as_resolved": "4%"}, "mean coordination number": {"bar": "missed, with an error in a change of 13% (15% among films), against a bar of 10% and 69% for predicting no change", "least_change_taken_as_resolved": "17%"}}}, "atoms_in_the_cell": {"Al": 15, "Hf": 19, "La": 3, "O": 65}, "density_g_per_cm3": 7.506, "youngs_modulus_gpa": 158.443, "mean_coordination": 6.135, "mean_bond_length_angstrom": 2.068, "formation_energy_ev_per_atom": -3.565, "bulk_modulus_gpa": 138.734, "shear_modulus_gpa": 60.49, "failures": [], "structure_from_the_learned_potential": {"cubic_cell_side_angstrom": 10.535, "positions_angstrom": {"Al": [[0.933, 6.717, 5.38], [0.951, 8.639, 10.051], [1.519, 4.21, 1.326], [10.15, 1.46, 5.312], [6.287, 9.446, 0.24], [7.512, 4.945, 4.128], [3.609, 10.11, 10.503], [2.914, 5.705, 3.063], [6.952, 5.553, 0.99], [2.515, 2.516, 6.93], [9.882, 8.572, 7.171], [2.949, 2.485, 9.988], [9.596, 8.641, 4.341], [0.059, 4.33, 4.466], [8.779, 4.029, 10.153]], "Hf": [[5.29, 4.746, 8.619], [8.199, 7.475, 9.587], [1.306, 0.13, 7.878], [4.705, 0.201, 5.325], [3.773, 6.699, 0.402], [7.055, 6.943, 6.652], [9.344, 2.764, 2.075], [7.839, 0.012, 2.823], [7.825, 0.138, 6.372], [5.581, 1.45, 8.374], [8.13, 3.601, 7.326], [1.068, 0.294, 1.604], [4.185, 7.028, 5.362], [8.847, 0.455, 9.709], [2.373, 2.524, 3.489], [2.018, 9.235, 4.385], [6.181, 7.826, 2.824], [3.239, 8.036, 8.113], [4.661, 3.731, 5.589]], "La": [[5.617, 2.757, 2.025], [10.004, 6.609, 1.988], [1.35, 5.191, 8.352]], "O": [[9.991, 6.802, 4.28], [0.347, 10.529, 9.988], [3.841, 5.255, 4.503], [4.399, 6.839, 2.424], [4.527, 8.539, 10.488], [0.959, 1.524, 6.431], [3.006, 9.954, 8.83], [2.24, 7.155, 4.159], [8.465, 5.785, 0.081], [6.174, 7.205, 4.772], [3.982, 6.258, 8.908], [8.685, 2.09, 6.066], [0.514, 5.088, 5.976], [1.328, 4.665, 3.282], [5.293, 5.545, 6.556], [0.387, 8.5, 5.683], [9.634, 10.332, 7.612], [2.056, 1.915, 8.574], [5.899, 10.5, 7.001], [3.368, 3.778, 2.232], [4.103, 1.648, 6.754], [5.948, 9.716, 2.14], [2.118, 6.012, 1.464], [9.133, 7.123, 7.831], [4.634, 2.873, 9.546], [6.046, 3.197, 7.115], [7.245, 6.014, 2.694], [7.642, 1.978, 2.906], [2.177, 4.019, 10.236], [2.569, 9.962, 6.226], [3.332, 4.056, 7.496], [4.901, 8.052, 6.989], [9.921, 8.054, 0.066], [1.063, 2.417, 1.763], [5.299, 0.316, 10.061], [0.436, 9.048, 3.068], [8.217, 8.549, 3.188], [2.97, 1.135, 0.62], [10.269, 4.418, 0.993], [8.278, 8.641, 6.093], [6.839, 7.642, 0.769], [2.112, 9.257, 0.805], [7.637, 1.396, 8.276], [9.137, 2.262, 10.526], [5.329, 5.263, 0.298], [2.13, 0.474, 3.387], [6.647, 0.109, 4.652], [9.724, 0.7, 2.136], [6.69, 6.469, 8.541], [0.879, 8.647, 8.192], [9.077, 4.341, 3.566], [6.121, 3.894, 4.163], [0.189, 2.563, 4.122], [4.374, 1.81, 4.07], [2.389, 6.921, 6.649], [2.596, 3.193, 5.302], [4.101, 8.995, 4.374], [2.044, 7.231, 9.738], [7.902, 5.19, 5.944], [7.485, 9.309, 9.216], [7.219, 3.957, 9.118], [9.341, 10.517, 4.735], [7.748, 10.494, 0.754], [9.678, 4.094, 8.514], [7.559, 3.833, 1.208]]}}, "structure_relaxed_by_dft": {"cubic_cell_side_angstrom": 10.514, "positions_angstrom": {"Al": [[0.939, 6.705, 5.385], [0.961, 8.632, 10.03], [1.506, 4.204, 1.33], [10.133, 1.451, 5.287], [6.278, 9.42, 0.231], [7.486, 4.942, 4.13], [3.615, 10.096, 10.503], [2.905, 5.679, 3.048], [6.935, 5.558, 0.988], [2.512, 2.514, 6.917], [9.872, 8.557, 7.16], [2.942, 2.492, 9.974], [9.564, 8.62, 4.345], [0.05, 4.326, 4.461], [8.757, 4.02, 10.137]], "Hf": [[5.276, 4.741, 8.606], [8.188, 7.456, 9.562], [1.307, 0.136, 7.865], [4.693, 0.19, 5.314], [3.745, 6.681, 0.399], [7.018, 6.938, 6.638], [9.315, 2.758, 2.076], [7.814, 0.009, 2.809], [7.809, 0.135, 6.36], [5.568, 1.452, 8.35], [8.114, 3.584, 7.315], [1.054, 0.293, 1.598], [4.17, 6.999, 5.345], [8.83, 0.452, 9.686], [2.372, 2.512, 3.481], [2.014, 9.208, 4.365], [6.156, 7.816, 2.821], [3.262, 8.041, 8.094], [4.658, 3.715, 5.571]], "La": [[5.589, 2.766, 1.975], [9.985, 6.614, 1.993], [1.349, 5.193, 8.344]], "O": [[9.968, 6.781, 4.29], [0.357, 10.51, 9.972], [3.831, 5.229, 4.491], [4.375, 6.815, 2.419], [4.528, 8.517, 10.457], [0.965, 1.503, 6.405], [3.003, 9.946, 8.832], [2.235, 7.127, 4.151], [8.449, 5.778, 0.08], [6.166, 7.172, 4.754], [3.983, 6.26, 8.887], [8.672, 2.081, 6.044], [0.521, 5.075, 5.974], [1.315, 4.651, 3.275], [5.273, 5.529, 6.543], [0.394, 8.496, 5.673], [9.619, 10.312, 7.601], [2.049, 1.92, 8.56], [5.886, 10.479, 6.987], [3.344, 3.8, 2.221], [4.093, 1.644, 6.737], [5.925, 9.708, 2.123], [2.08, 6.019, 1.464], [9.135, 7.107, 7.817], [4.627, 2.866, 9.54], [6.034, 3.19, 7.108], [7.219, 6.004, 2.694], [7.6, 1.969, 2.885], [2.188, 4.034, 10.225], [2.599, 9.915, 6.222], [3.321, 4.049, 7.492], [4.925, 8.029, 6.966], [9.906, 8.049, 0.056], [1.054, 2.41, 1.751], [5.298, 0.323, 10.052], [0.428, 9.011, 3.057], [8.188, 8.524, 3.191], [2.976, 1.146, 0.635], [10.24, 4.408, 0.987], [8.275, 8.62, 6.071], [6.833, 7.627, 0.769], [2.126, 9.238, 0.812], [7.628, 1.401, 8.257], [9.115, 2.254, 10.504], [5.314, 5.251, 0.304], [2.116, 0.469, 3.384], [6.631, 0.097, 4.644], [9.692, 0.692, 2.13], [6.682, 6.446, 8.526], [0.889, 8.637, 8.175], [9.044, 4.324, 3.569], [6.106, 3.88, 4.153], [0.188, 2.558, 4.103], [4.358, 1.806, 4.05], [2.392, 6.913, 6.639], [2.585, 3.182, 5.292], [4.099, 8.96, 4.346], [2.048, 7.224, 9.709], [7.873, 5.175, 5.939], [7.463, 9.29, 9.177], [7.204, 3.945, 9.102], [9.322, 10.49, 4.719], [7.733, 10.463, 0.743], [9.663, 4.084, 8.502], [7.547, 3.836, 1.206]]}}, "run_times": ["melt and quench on the learned potential PET-MAD-S 1.6 (with VASP's single points, to correct its pressure), 6 runs (97 to 102 atoms): 8,174 to 13,099 s each on 4 vCPUs (AMD EPYC).", "r²SCAN+rVV10 relaxation in VASP, 6 runs (97 to 102 atoms): 260 to 611 s each on 16 vCPUs (AMD EPYC, Intel Xeon).", "r²SCAN response to a field in VASP, 4 runs (97 to 102 atoms): 1,410 to 2,340 s each on 16 vCPUs (AMD EPYC, Intel Xeon).", "r²SCAN+rVV10 force constants in VASP, 4 runs (97 to 102 atoms): 652 to 970 s each on 16 vCPUs (AMD EPYC).", "r²SCAN+rVV10 elastic constants in VASP, 6 runs (97 to 102 atoms): 1,179 to 2,911 s each on 16 vCPUs (AMD EPYC).", "HSE06 levels in VASP, 4 runs (97 to 102 atoms): 226 to 531 s each on 16 vCPUs (AMD EPYC, Intel Xeon).", "r²SCAN optical spectrum in VASP, 4 runs (97 to 102 atoms): 616 to 1,304 s each on 16 vCPUs (AMD EPYC)."]}